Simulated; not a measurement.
{"formula": "K2Ti(IO3)6", "space_group": "R-3", "property": "lattice thermal conductivity", "of": {"temperature_K": 600}, "method": {"name": "the phonons' Boltzmann equation with three-phonon, four-phonon and isotope scattering, and wave-like tunnelling between branches, on forces from r²SCAN", "program": "The DFT code, phono3py 4.13 and FourPhonon 1.3, with our own scripts for the force constants", "known_error": "In our test of r²SCAN near 300 K on 7 crystals with such strongly damped phonons, it was typically a factor of 1.4 from the measured value, and mostly too low."}, "notes": ["The conductivity is a mean over directions, for the perfect lattice as it is at 0 K, whether or not that survives to this temperature.", "The force constants were fitted to the forces in 52 randomly displaced supercells, with Born charges found by perturbation theory with r²SCAN.", "The strongest bonds set the cubic forces' share, which says little of a loosely held atom.", "The carriers' medians are weighted by the heat that each mode carries, and that of the free path needn't be the product of the other two. These medians follow whichever modes still carry the heat, so more scattering can raise them.", "Branches are counted from the lowest at each wavevector.", "The phonons' mesh has 375 wavevectors, and a listed mode's share of the heat is that of all its equivalent wavevectors together. The modes nearest Γ also stand for the longer waves that the mesh misses, so their shares, and those of the lowest frequencies, depend on the mesh. The four-phonon rates are sampled at random, so the lifetime and share of a mode that is scattered mostly that way can be far off.", "Tunnelling between branches is in the conductivity, and is left out of the shares of the heat and of the medians.", "An element's sites are numbered in the order in which the structure lists them.", "Wavevectors q are in the reciprocal axes of the conventional cell.", "The values leave out spin–orbit coupling.", "The remaining notes are on the crystal's structure and ground state.", "In a wide-gap oxide of Ti, V, Nb, Ta, Mo or W, the gap in r²SCAN is typically 0 to 15% below the measured edge of absorption, by our tests."], "caution": "Some of these results are doubtful; see the notes after them.", "structure": {"cell": {"a": 11.293, "c": 11.373}, "sites": [["K", "6c", 0, 0, 0.3243], ["Ti", "3a", 0, 0, 0], ["I", "18f", 0.0152, 0.4014, 0.7768], ["O", "18f", 0.0513, 0.5737, 0.3601], ["O", "18f", 0.0688, 0.5448, 0.1186], ["O", "18f", 0.0637, 0.1578, 0.1044]], "relaxed_in": "r²SCAN", "starting_structure": "a measured one from the Crystallography Open Database"}, "values": {"conductivity_W_per_m_K": 1.0, "conductivity_by_axis_W_per_m_K": {"a": 1.1, "b": 1.1, "c": 0.97}, "isotopically_pure_conductivity_W_per_m_K": 1.0, "conductivity_in_100_nm_grains_W_per_m_K": 0.99, "conductivity_by_axis_within_one_100_nm_grain_W_per_m_K": {"a": 1.0, "b": 1.0, "c": 0.93}, "frequency_below_which_heat_is_carried_in_100_nm_grains_cm-1": {"50%": 42, "90%": 321}, "percent_of_heat_by_the_lowest_three_branches_in_100_nm_grains": 62, "lattice_thermal_diffusivity_mm2_per_s": 0.42, "isochoric_heat_capacity_MJ_per_m3_K": 2.48, "heat_carriers": {"median_free_path_nm": 4.9, "median_speed_km_per_s": 1.9, "median_lifetime_ps": 2.3, "percent_of_heat_capacity_that_carries_half_the_heat": 0.79}, "frequency_below_which_heat_is_carried_cm-1": {"50%": 39, "90%": 298}, "percent_of_heat_by_frequency_cm-1": {"0 to 50": 63, "50 to 100": 14, "100 to 150": 8, "150 to 200": 3, "200 to 250": 1, "250 to 300": 2, "300 to 350": 2, "350 to 400": 1, "400 to 450": 1, "450 to 500": 0, "over 500": 5}, "percent_of_heat_by_branch": {"1": 23, "2": 24, "3": 18, "4": 2, "5": 1, "6": 1, "7 to 81": 30}, "modes_that_carry_the_most_heat": [{"branch": 2, "at": "q = (1/5, 0, 0)", "equivalent_wavevectors": 6, "frequency_cm-1": 17, "speed_km_per_s": 2.5, "lifetime_ps": 11, "percent_of_heat": 4.5}, {"branch": 3, "at": "q = (1/5, 0, 0)", "equivalent_wavevectors": 6, "frequency_cm-1": 25, "speed_km_per_s": 3.5, "lifetime_ps": 5.3, "percent_of_heat": 4.4}, {"branch": 1, "at": "q = (1/5, 0, 0)", "equivalent_wavevectors": 6, "frequency_cm-1": 12, "speed_km_per_s": 1.9, "lifetime_ps": 14, "percent_of_heat": 3.3}, {"branch": 3, "at": "q = (1/5, 0, 1/5)", "equivalent_wavevectors": 6, "frequency_cm-1": 32, "speed_km_per_s": 3.5, "lifetime_ps": 4.4, "percent_of_heat": 2.9}, {"branch": 1, "at": "q = (0, 1/5, 1/5)", "equivalent_wavevectors": 6, "frequency_cm-1": 20, "speed_km_per_s": 2.6, "lifetime_ps": 7.7, "percent_of_heat": 2.9}, {"branch": 3, "at": "q = (0, 1/5, 1/5)", "equivalent_wavevectors": 6, "frequency_cm-1": 30, "speed_km_per_s": 3.3, "lifetime_ps": 4.0, "percent_of_heat": 2.4}, {"branch": 2, "at": "q = (0, 1/5, 1/5)", "equivalent_wavevectors": 6, "frequency_cm-1": 22, "speed_km_per_s": 2.4, "lifetime_ps": 7.0, "percent_of_heat": 2.1}, {"branch": 2, "at": "q = (1/5, 0, 1/5)", "equivalent_wavevectors": 6, "frequency_cm-1": 21, "speed_km_per_s": 2.4, "lifetime_ps": 6.6, "percent_of_heat": 2.1}], "heat_capacity_weighted_anharmonic_linewidth_percent_of_frequency": 6.8, "cubic_forces_at_classical_thermal_displacements_percent_of_harmonic": 23, "four_phonon_percent_of_heat_carrying_phonons_scattering": 16, "tunnelling_percent_of_conductivity": 57}, "ground_state": {"method": "r²SCAN", "program": "dft", "energy_above_hull_meV_per_atom": 0, "magnetic_order": "none"}, "notes_on_the_results": {"notes": ["The conductivity would be 10% higher without four-phonon scattering, and unchanged in the relaxation-time approximation.", "Our own correction for the longest sound waves, which phono3py's mesh samples poorly, gives 6% of the conductivity.", "The grains' walls are taken to scatter every phonon. The conductivity in grains includes 0.58 W/(m K) of tunnelling, which was calculated again with the walls' scattering added to the modes' widths. The values by axis within one grain include tunnelling.", "Tunnelling isn't calculated again for the mean values without four-phonon scattering and with one isotope of each element, but is held at 0.58 W/(m K).", "By the fitted force constants, the lowest optical mode at Γ is 54 cm⁻¹, moving the atoms mostly perpendicular to c, with 69% of its kinetic energy on I and 30% on O (21% on O3); and the lowest mode of the waves that double the cell, at q = (1/2, 0, 1/2), is 37 cm⁻¹, moving the atoms mostly perpendicular to c, with 62% of its kinetic energy on I and 24% on O (11% on O3). Under 40 cm⁻¹ the fit can be off by tens of cm⁻¹, and can hide a weak instability. A mode can be low because its atoms are heavy, so these shares needn't show which atom is held most loosely.", "At 600 K its phonons are strongly damped. Heat then also shifts their frequencies, which is left out, and can change the value by a third or more.", "A separate calculation of its harmonic spectrum, by frozen waves, found no imaginary mode at its own wavevectors."]}, "run_times": {"this_property": ["Drawing of randomly displaced supercells: 3 s on 4 vCPUs (AMD EPYC).", "r²SCAN single point, 56 runs: from 10 s (81 atoms, 4 k-points) to 58 s (135 atoms, 2×2×2 k-mesh) on 16 vCPUs (AMD EPYC), summing to 21 min.", "r²SCAN DFPT permittivity and Born charges with their ground state (27 atoms, 3×3×3 k-mesh, further k-points of its own for the field's response): 16 s on 16 vCPUs (AMD EPYC).", "phono3py and FourPhonon, phonon Boltzmann transport with three-phonon scattering and randomly sampled four-phonon processes, after a fit of force constants to given forces (27 atoms, 375 three-phonon q-points): 6.3 min on 16 vCPUs (AMD EPYC).", "Together these used 7.4 vCPU-hours."]}}